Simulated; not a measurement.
{"step": "ZrHF3* → ZrF3* + H*", "face": "D0₂₃-ZrAl₃(110)", "about": "Part of a network of reactions for the thermal atomic layer deposition of ZrAl3 on itself. The slab was cut from the crystal at rev-vdW-DF2's lattice (a = 4.007, c = 17.296 Å), and is 8.6 Å thick, with its lowest 57% of atoms held and Al outermost. In rev-vdW-DF2 it had the lowest surface energy of 26 endings of 5 low-index faces that aren't polar, each in its smallest cell, at chemical potentials midway between those of the film's equilibria with its two neighbouring solids. In rev-vdW-DF2's tests of this slab with Cl, CO and an adatom, a finer k-mesh than the energies' moved an energy of adsorption by up to 0.03 eV (1.9%), a wider cell (where the site was the same) by 0.01 eV (0.7%), and more held layers by 0.05 eV (3.6%), where the percentages are of those energies' mean size. The film is taken to be this form of the crystal, though it may grow in another, or be amorphous.", "method": "Plane-wave PAW DFT in our DFT code. rev-vdW-DF2 made the structures and vibrations, from starts that learned potentials proposed, and r²SCAN+rVV10, optB88-vdW and RPBE are single points on those structures. optB88-vdW is close kin to rev-vdW-DF2, so their agreement shows little, and RPBE has no dispersion, so it binds large fragments too weakly. A star marks what is adsorbed. Each fragment is alone in its cell on a clean face, where a film that grows is crowded and rough. Energies are electronic, with no zero-point energy unless they say so. The slab is Al66Zr18, with its lowest 48 atoms held, in a cell of 1.47 nm² by 25 Å, with a dipole correction. Its k-mesh is 2×2 shifted for structures and 3×3 shifted for energies, which are extrapolated from a Gaussian smearing of 0.2 eV. Each energy had a search for lower electronic states. rev-vdW-DF2's also tested for a magnet, and the other methods have spin only where it found one. Wavenumbers are with the slab held still, so by the reduced mass the stretch of a bond to one of its atoms is too low, by up to about half where that atom is much the lighter. Reactants and products are each at their lowest found, and apart, from runs that aren't among those timed here. Atoms count as bonded within 1.22 times the sum of their covalent radii plus 0.1 Å, and hollows of different stacking aren't told apart.", "search": "The learned potential PET-MAD began 18 scans and 40 guesses with the bonds half made, and refined the lowest, which it also tried at 24 other places. Another learned potential climbed from 32 copies of the lowest tops. DFT tried 2 of the lowest paths, and a lower one may exist. Moves between sites and conformers are taken to be faster than the step. One calculator jumped between all these structures, which is the likely cause of any warning on its trajectory's energy.", "known_errors": ["Against 15 barriers of small molecules on Ru, Rh, Ir and NiAl, derived from measurements (three are those of functionals that match molecular beams, one of them RPBE), the mean absolute error was 0.41 eV (46% of the mean size) in rev-vdW-DF2, 0.50 (55%) in r²SCAN+rVV10, 0.35 (39%) in optB88-vdW and 0.16 (18%) in RPBE. On average rev-vdW-DF2 put the 7 from the gas 0.56 eV (77%) too low, the 5 splittings on the surface 0.29 eV (31%) too low and the 3 recombinations 0.28 eV (22%) too high. In rev-vdW-DF2, 29 differences between them of over 0.2 eV (0.87 on average) were 58% off, and 86% had the right sign. So rev-vdW-DF2 missed our pass mark (0.2 eV and 25%, with differences under 50% off and 85% right in sign). RPBE met it. Trends between faces are barely tested. No measured case had a halogen, a precursor or a large ligand, or was on Mo or a silicide.", "In all 26 whole reactions that were checked against tabulated enthalpies (of metal halides, carbonyls and RuO₄), all four methods put the way from the gaseous precursor to the film too far uphill, by a mean 1.6 to 1.9 eV a molecule (47% to 57% of the mean size). Their spread doesn't show this error, and how it's shared among the steps is unknown.", "A random 162 steps were searched again on PET-MAD alone, about three times as hard and from another seed. In rev-vdW-DF2 its top was over 0.1 eV lower (about 14% of a typical barrier) in 24, and that much higher in 11. Only 10 of the lower ones were converged saddles that lead to the products, and those were at most 0.5 eV lower.", "As a test of the program alone, VASP made r²SCAN+rVV10 single points on the same structures for 1099 steps of smaller fragments without spin. Its barriers differed from our DFT code's by a mean 0.004 eV (0.6% of their mean size), and by at most 0.03."], "outcome": "The top is a saddle that was converged on DFT's forces, with a negative curvature along its mode. DFT relaxations from its two sides gave the structures before and after it. Those could stop at 0.05 eV/Å, so either may be a shelf and no true minimum.", "top_above_the_reactants_eV": {"rev-vdW-DF2": 0.74, "r²SCAN+rVV10": 0.8, "optB88-vdW": 0.79, "RPBE": 0.6, "range": "0.20 eV, 27% of their mean size (0.06 eV without RPBE)"}, "reaction_energy_eV": {"rev-vdW-DF2": 0.55, "r²SCAN+rVV10": 0.57, "optB88-vdW": 0.58, "RPBE": 0.36, "range": "0.22 eV, 43% of their mean size (0.03 eV without RPBE)", "signs": "agree"}, "rates": {"about": "By transition-state theory, at kT/h over the highest in free energy of the top and the two sides, with no tunnelling, diffusion or count of equivalent paths. Where two fragments meet, a constant is per site, and is to be multiplied by both coverages. The adsorbate's atoms vibrate harmonically on a rigid slab, with imaginary modes and those under 50 cm⁻¹ raised to that, which understates the entropy of what is loosely bound.", "°C": [200, 300, 400], "forward": {"rev-vdW-DF2_zero_point_change_to_the_top_eV": -0.07, "rev-vdW-DF2_prefactor_over_the_top_at_300_°C_per_s": "4.7e+13", "log10_rate_constant_per_s": {"rev-vdW-DF2": [6.4, 7.8, 8.7], "r²SCAN+rVV10": [5.8, 7.2, 8.3], "optB88-vdW": [5.9, 7.3, 8.3], "RPBE": [7.9, 9.0, 9.7], "range": [2.1, 1.8, 1.4], "range_without_RPBE": [0.6, 0.6, 0.4]}}, "backward": {"rev-vdW-DF2_zero_point_change_to_the_top_eV": -0.04, "rev-vdW-DF2_prefactor_over_the_top_at_300_°C_per_s": "8.3e+12", "log10_rate_constant_per_s": {"rev-vdW-DF2": [11.2, 11.6, 11.8], "r²SCAN+rVV10": [10.9, 11.3, 11.5], "optB88-vdW": [11.0, 11.4, 11.6], "RPBE": [10.7, 11.1, 11.4], "range": [0.5, 0.5, 0.4], "range_without_RPBE": [0.3, 0.3, 0.3]}}}, "in_rev-vdW-DF2": {"apart": {"ZrHF3*": "Zr to 4 Al and 1 Zr; F to 1 Al (×3); H to 1 Al", "ZrF3*": "Zr to 5 Al; F to 1 Al (×2)", "H*": "H to 2 Al"}, "along_the_path": {"before": {"eV_against_the_top_on_the_structures_mesh": -0.14, "parting_Zr1–H5_Å": 2.12, "bonded": "Zr to 5 Al and 1 Zr; F to 1 Al (×2); H to 1 Al and 1 Zr"}, "top": {"eV_against_the_top_on_the_structures_mesh": 0.0, "parting_Zr1–H5_Å": 2.82, "bonded": "Zr to 5 Al; F to 1 Al (×2); H to 1 Al and 1 Zr"}, "after": {"eV_against_the_top_on_the_structures_mesh": -0.05, "parting_Zr1–H5_Å": 3.73, "bonded": "Zr to 5 Al; F to 1 Al (×2); H to 1 Al and 1 Zr"}}, "at_the_top": {"bonds_to_the_slab_Å": {"Zr1–Al(s)": [2.86, 2.89, 3.0, 3.07, 3.15], "F2–Al(s)": [1.84], "F3–Al(s)": [1.86], "H5–Al(s)": [1.91], "H5–Zr(s)": [2.04]}, "own_bonds_Å": {"Zr1–F2": 2.16, "Zr1–F3": 2.13, "Zr1–F4": 1.92}, "bader_charge_e": -1.38, "bader_charges_e": {"Zr1": 1.8, "F2": -0.89, "F3": -0.88, "F4": -0.67, "H5": -0.74}, "work_function_eV": {"clean": 4.21, "with_it": 4.76}, "d_band_centre_of_the_bonded_atoms_when_clean_eV": 1.24, "largest_move_of_a_slab_atom_Å": 0.29, "wavenumbers_cm-1": "398i 42 95 104 122 135 151 167 328 339 392 408 603 833 1086", "structure_Å": "Zr1 0.00 0.00 1.47; F2 2.12 -0.37 1.60; F3 -2.09 -0.18 1.80; F4 0.17 0.45 3.33; H5 1.23 2.32 0.44; Al(s) -0.12 -0.16 -1.41; Al(s) -2.64 0.29 0.09; Al(s) -0.65 2.43 0.10; Al(s) 0.43 -2.66 -0.17; Al(s) 2.50 -0.70 -0.17; Zr(s) 1.84 1.90 -1.46"}}, "run_times": ["a search for a fragment's poses with the learned potential PET-MAD (89 atoms): 872 s on 16 vCPUs (Intel Xeon).", "a search for a step's saddles with the learned potential PET-MAD (89 atoms): 493 s on 16 vCPUs (AMD EPYC).", "rev-vdW-DF2 search for a saddle and its ends in our DFT code, with the learned potential PET-MAD choosing the steps (89 atoms): 812 s on 16 vCPUs (Intel Xeon).", "rev-vdW-DF2 relaxation of a slab in our DFT code (84 atoms): 34 s on 16 vCPUs (Intel Xeon).", "rev-vdW-DF2 single point on a slab in our DFT code, with a search for lower electronic states, 3 runs (84 to 89 atoms): 63 to 424 s each on 16 vCPUs (AMD EPYC, Intel Xeon).", "r²SCAN+rVV10 single point on a slab in our DFT code, with a search for lower electronic states, 2 runs (84 to 89 atoms): 99 to 239 s each on 16 vCPUs (AMD EPYC, Intel Xeon).", "optB88-vdW single point on a slab in our DFT code, with a search for lower electronic states, 2 runs (84 to 89 atoms): 35 to 56 s each on 16 vCPUs (AMD EPYC).", "RPBE single point on a slab in our DFT code, with a search for lower electronic states, 2 runs (84 to 89 atoms): 30 to 31 s each on 16 vCPUs (AMD EPYC).", "searches for saddles and their ends with a learned potential, and not DFT (89 atoms): 19 s on one shared H100.", "rev-vdW-DF2 force constants of an adsorbate by finite differences in our DFT code (89 atoms): 278 s on 16 vCPUs (AMD EPYC)."]}